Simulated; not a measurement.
{"conductor": "Pt (fcc)", "space_group": "Fm-3m (225)", "shape": "a free-standing wire along [111]", "atoms_in_the_bare_cut's_repeat": "Pt31", "nominal_diameter_nm_at_PBEsol's_lattice": 0.93, "series": ["The wires of Pt (fcc) along [111]"], "about": "The ballistic conductance counts the channels that are open along the current, with the atoms at rest. It's the most that this perfect periodic structure could pass, with ideal contacts, and isn't a resistivity: a real line conducts far less once it's longer than a mean free path, and roughness can scatter its surface's states most.", "method": "Plane-wave PAW DFT in VASP, in PBEsol, r²SCAN, RPBE and PBEsol+SOC, at 450 eV, with the datasets Pt, about 11 Å of vacuum and no dipole correction. The structure is PBEsol's, and in r²SCAN and RPBE it's scaled evenly to that method's own bulk volume, without being relaxed again. PBEsol+SOC adds spin–orbit coupling to PBEsol's converged potential, without further self-consistency. The self-consistent run, which gives the work function, has a Gaussian smearing of 0.06 eV, and k-points that span 60 Å or more. In its fixed potential we took the bands and their slopes at 30 k-points in PBEsol, on a mesh that is 3 times as fine near the Fermi level. Our own script then continued each level linearly across its cell of that mesh, found the chemical potential at 300 K, and averaged the number of open channels over the electrons' energies. The bulk's values are calculated likewise, along the same direction. The nominal diameter and cross-section are those of a cylinder that holds the conductor's atoms at the bulk's mean volume for an atom. The excess energy is at 0 K, over as much of the bulk crystal as its atoms make. 1 fΩ m² is 10⁻¹⁵ Ω m², and one quantum is 77.5 µS.", "structure_found_by": "Of the round cuts of about this diameter through the crystal, we took the one that breaks the fewest bonds for its girth, by a count of bonds and not by DFT. It keeps PBEsol's bulk lattice along its axis, in the shortest repeat. PBEsol relaxed all its atoms, both as cut and from a shaken start with no symmetry. The shaken one ended no lower, to within 9 meV, so PBEsol then relaxed the other. Longer repeats and other packings weren't searched, so it needn't be the lowest form, and a real wire might reconstruct or break up. PBEsol's relaxation has 0.1 eV of smearing, and k-points that span 40 Å or more. With those it also tried a start with parallel moments and one with mixed signs. No moment of 0.1 μB stayed that lowers the cell by 3 meV, so the final runs start with no spin.", "tests": "Our sums gave free electrons' exact conductance within 1% in one, two and three dimensions, but they can miscount at a node or a small gap, usually upwards, unless the mesh there is very fine. Several metals' bulk conductances are within about 1% of those that a second code, our DFT code, gave by another method, and CoSi's and CuAl2's within 3%. A finer mesh moved most tested bulks' by at most about 1%. In six wires, of Cu, Ru, Mo, NiAl, CoSi and NbAs, a cutoff of 600 eV, 5 Å more vacuum or denser k-points in the self-consistent run moved r²SCAN's conductance by at most 1.3%, its excess energy by 0.2% and its work function by 0.09 eV (2%). Two other settings matter more. ", "lab_check": "The conductance hasn't been checked against measurements. The work functions missed our check, on 24 clean faces of ten elements, in films of 1.5 nm or more, against Derry, Kern and Worth's recommended values (as arXiv:1902.07811 quotes them). On average r²SCAN's were 0.28 eV (5.9%) off, PBEsol's 0.20 eV (4.2%) and RPBE's 0.41 eV (8.7%), mostly too low, where our mark was 5%. Their changes between faces were 38 to 43% off, against a mark of 35%, though about 89% had the right sign.", "doubts": ["Some of these results are doubtful; see the notes after them."], "results": {"PBEsol": {"ballistic_conductance_along": {"[111]": {"in_quanta_of_2e2_over_h": 9.27, "per_area_of_the_cross_section_per_fOhm_m2": 1.05, "the_bulk's_per_fOhm_m2": 2.11, "over_the_bulk's": 0.496, "quanta_with_the_chemical_potential_shifted_by_eV": {"-0.2": 1.66, "-0.1": 4.09, "+0.1": 9.39, "+0.2": 6.73}, "conductivity_over_the_bulk's_if_all_states_had_one_lifetime": 0.172}}, "density_of_states_at_the_chemical_potential_per_eV_and_atom_of_the_conductor": 2.62, "the_bulk's_density_of_states": 2.0, "work_function_eV": 5.43, "excess_energy_eV_per_atom": 0.977, "excess_energy_per_nominal_surface_J_m2": 2.43}, "r²SCAN": {"lengths_scaled_by": 1.0068, "ballistic_conductance_along": {"[111]": {"in_quanta_of_2e2_over_h": 9.13, "per_area_of_the_cross_section_per_fOhm_m2": 1.02, "the_bulk's_per_fOhm_m2": 2.0, "over_the_bulk's": 0.507, "quanta_with_the_chemical_potential_shifted_by_eV": {"-0.2": 1.76, "-0.1": 5.03, "+0.1": 9.35, "+0.2": 6.64}, "conductivity_over_the_bulk's_if_all_states_had_one_lifetime": 0.185}}, "density_of_states_at_the_chemical_potential_per_eV_and_atom_of_the_conductor": 2.27, "the_bulk's_density_of_states": 1.97, "work_function_eV": 5.36, "excess_energy_eV_per_atom": 0.901, "excess_energy_per_nominal_surface_J_m2": 2.21}, "RPBE": {"lengths_scaled_by": 1.0189, "ballistic_conductance_along": {"[111]": {"in_quanta_of_2e2_over_h": 9.0, "per_area_of_the_cross_section_per_fOhm_m2": 0.979, "the_bulk's_per_fOhm_m2": 1.99, "over_the_bulk's": 0.492, "quanta_with_the_chemical_potential_shifted_by_eV": {"-0.2": 2.36, "-0.1": 4.0, "+0.1": 8.54, "+0.2": 7.0}, "conductivity_over_the_bulk's_if_all_states_had_one_lifetime": 0.176}}, "density_of_states_at_the_chemical_potential_per_eV_and_atom_of_the_conductor": 2.63, "the_bulk's_density_of_states": 2.21, "work_function_eV": 5.2, "excess_energy_eV_per_atom": 0.714, "excess_energy_per_nominal_surface_J_m2": 1.71}, "PBEsol+SOC": {"ballistic_conductance_along": {"[111]": {"in_quanta_of_2e2_over_h": 6.09, "per_area_of_the_cross_section_per_fOhm_m2": 0.687, "the_bulk's_per_fOhm_m2": 1.73, "over_the_bulk's": 0.398, "quanta_with_the_chemical_potential_shifted_by_eV": {"-0.2": 4.38, "-0.1": 5.18, "+0.1": 6.38, "+0.2": 5.07}, "conductivity_over_the_bulk's_if_all_states_had_one_lifetime": 0.149}}, "density_of_states_at_the_chemical_potential_per_eV_and_atom_of_the_conductor": 1.95, "the_bulk's_density_of_states": 1.74}}, "agreement_on_the_conductance_per_area": {"[111]": {"range_across_methods_as_percent_of_their_mean": 38, "it_is": "below the bulk's in every method"}}, "inside_the_wire": {"about": "In PBEsol. The shares of the conductance along [111] weigh each state by its projections on the atoms' spheres, which favour d orbitals.", "a_bond_joins_atoms_of_the_ideal_cut_within_A": 3.32, "percent_of_the_bulk's_bonds_lost": 29, "mean_change_in_a_bond's_length_percent": -1.7, "widest_distance_across_between_nuclei_A": 8.0, "percent_of_atoms_that_lost_a_bond": 77, "percent_of_the_conductance_on_those": 81}, "structure_in_PBEsol": {"repeat_A": [[6.7847, 0.0, 0.0]], "currents'_directions": {"[111]": [1.0, 0.0, 0.0]}, "atoms_A": [["Pt", 0.0, 4.875, 8.444], ["Pt", 4.569, 5.633, 9.757], ["Pt", 2.216, 6.392, 8.444], ["Pt", 2.216, 4.117, 7.13], ["Pt", 4.569, 3.358, 8.444], ["Pt", 4.569, 5.633, 7.13], ["Pt", 2.216, 4.117, 9.757], ["Pt", 0.0, 7.337, 9.865], ["Pt", 0.0, 2.413, 7.023], ["Pt", 0.0, 4.875, 5.601], ["Pt", 0.0, 4.875, 11.286], ["Pt", 0.0, 7.337, 7.023], ["Pt", 0.0, 2.413, 9.865], ["Pt", 2.186, 6.499, 11.256], ["Pt", 4.598, 8.122, 8.444], ["Pt", 4.598, 3.251, 5.632], ["Pt", 2.186, 1.628, 8.444], ["Pt", 2.186, 6.499, 5.632], ["Pt", 4.598, 3.251, 11.256], ["Pt", 2.302, 8.651, 9.775], ["Pt", 2.302, 1.834, 5.839], ["Pt", 4.483, 7.916, 11.048], ["Pt", 4.483, 1.099, 7.112], ["Pt", 2.302, 8.651, 7.112], ["Pt", 2.302, 4.14, 4.508], ["Pt", 4.483, 5.61, 12.379], ["Pt", 4.483, 5.61, 4.508], ["Pt", 4.483, 1.099, 9.775], ["Pt", 2.302, 4.14, 12.379], ["Pt", 4.483, 7.916, 5.839], ["Pt", 2.302, 1.834, 11.048]]}, "notes_on_the_results": {"doubts": ["In PBEsol and RPBE the conductance changes by over half within 0.1 eV of the chemical potential, so a small error in the levels would move it much."]}, "run_times": ["PBEsol relaxation of a bulk crystal, in VASP, 2 runs (1 atoms): 8 to 11 s each on 16 vCPUs (AMD EPYC).", "PBEsol bands of a bulk crystal, in VASP (1 atoms): 111 s on 16 vCPUs (AMD EPYC).", "r²SCAN relaxation of a bulk crystal, in VASP, 2 runs (1 atoms): 14 to 28 s each on 16 vCPUs (AMD EPYC).", "r²SCAN bands of a bulk crystal, in VASP (1 atoms): 319 s on 16 vCPUs (AMD EPYC).", "RPBE relaxation of a bulk crystal, in VASP, 2 runs (1 atoms): 6 to 22 s each on 16 vCPUs (AMD EPYC).", "RPBE bands of a bulk crystal, in VASP (1 atoms): 39 s on 16 vCPUs (AMD EPYC).", "PBEsol bands with spin–orbit coupling of a bulk crystal, in VASP (1 atoms): 564 s on 16 vCPUs (AMD EPYC).", "PBEsol relaxation of a wire, in VASP, 3 runs (31 atoms): 134 to 700 s each on 32 vCPUs (AMD EPYC).", "PBEsol single point of a wire, in VASP, 2 runs (31 atoms): 354 to 812 s each on 32 vCPUs (AMD EPYC, Intel Xeon).", "PBEsol bands of a wire, in VASP (31 atoms): 1,410 s on 32 vCPUs (AMD EPYC).", "PBEsol single point of a bulk crystal, in VASP (1 atoms): 16 s on 16 vCPUs (AMD EPYC).", "r²SCAN bands of a wire, in VASP (31 atoms): 2,564 s on 32 vCPUs (Intel Xeon).", "r²SCAN single point of a bulk crystal, in VASP (1 atoms): 33 s on 16 vCPUs (Intel Xeon).", "RPBE bands of a wire, in VASP (31 atoms): 1,799 s on 32 vCPUs (AMD EPYC).", "RPBE single point of a bulk crystal, in VASP (1 atoms): 31 s on 16 vCPUs (AMD EPYC).", "PBEsol bands with spin–orbit coupling of a wire, in VASP (31 atoms): 6,130 s on 32 vCPUs (AMD EPYC)."]}